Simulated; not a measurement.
{"formula": "CaAu2Cl8", "space_group": "C2/c", "property": "electric field gradients and quadrupole couplings", "method": {"name": "r²SCAN+rVV10", "program": "dft", "known_error": "These runs use's own PAW data, which differ from the ground state's."}, "notes": ["The gradients are for atoms at rest. Vzz is the tensor's principal value of largest size. A coupling is the size of eQVzz/h, for the isotope's tabulated quadrupole moment Q (Stone, IAEA, INDC(NDS)-0833, 2021). A site's number counts its element's sites in the structure's order.", "Spin–orbit coupling is left out, which can move the gradients at and beside Au. In our tests it moved some heavy elements' by next to nothing, and Bi's in Bi₂Se₃ by over half.", "The remaining notes are on the crystal's structure and ground state.", "In our tests on compounds of Rh, Ir, Pd, Pt or Au with oxygen or a halogen, the gap in r²SCAN+rVV10 was typically 30 to 50% narrower than HSE06's, which may itself be too wide."], "caution": "The crystal's structure or ground state is in some doubt; see the notes after the results.", "values": {"sites": {"Ca": {"Vzz_1e21_V_per_m2": 0.82, "asymmetry": 0.02, "isotope": "43Ca", "quadrupole_coupling_size_MHz": 0.804, "highest_NQR_line_MHz": 0.172}, "Au": {"Vzz_1e21_V_per_m2": 2.61, "asymmetry": 0.7, "Vzz_axis": "towards a neighbouring Cl", "isotope": "197Au", "quadrupole_coupling_size_MHz": 34.5, "highest_NQR_line_MHz": 18.6}, "Cl1": {"Vzz_1e21_V_per_m2": 27.3, "asymmetry": 0.18, "isotope": "35Cl", "quadrupole_coupling_size_MHz": 53.9, "highest_NQR_line_MHz": 27.1}, "Cl2": {"Vzz_1e21_V_per_m2": 27.3, "asymmetry": 0.28, "isotope": "35Cl", "quadrupole_coupling_size_MHz": 53.9, "highest_NQR_line_MHz": 27.3}, "Cl3": {"Vzz_1e21_V_per_m2": 24.5, "asymmetry": 0.14, "isotope": "35Cl", "quadrupole_coupling_size_MHz": 48.3, "highest_NQR_line_MHz": 24.3}, "Cl4": {"Vzz_1e21_V_per_m2": 33.0, "asymmetry": 0.06, "isotope": "35Cl", "quadrupole_coupling_size_MHz": 65.2, "highest_NQR_line_MHz": 32.6}}}, "structure": {"cell": {"a": 17.189, "b": 7.448, "c": 12.256, "beta": 130.76}, "sites": [["Ca", "4e", 0, 0.2269, 0.25], ["Au", "8f", 0.2489, 0.0871, 0.3638], ["Cl", "8f", 0.1, 0.1893, 0.1465], ["Cl", "8f", 0.1033, 0.48, 0.9209], ["Cl", "8f", 0.1568, -0.0063, 0.4324], ["Cl", "8f", 0.1575, 0.3094, 0.6945]], "relaxed_in": "r²SCAN+rVV10", "starting_structure": "a guess, made by putting other elements into another crystal's structure, and relaxing or resizing it with learned potentials"}, "ground_state": {"method": "r²SCAN+rVV10", "program": "dft", "energy_above_hull_meV_per_atom": 0, "magnetic_order": "none"}, "notes_on_the_results": {"notes": ["By Löwdin's projections in the DFT code, Au's d orbitals hold 9.24 electrons, and dxy + dx²−y² − (dxz + dyz)/2 − dz² is +0.30, with z along the axis of Vzz. These counts move charge from anions to cations, so they compare only between sites with like neighbours, and to about 0.03 electron. A positive imbalance makes Vzz more positive, but uneven p orbitals, which aren't counted, often outweigh it.", "The gradient at Au is less sure than the known error says. Those of linear gold(I) were 11 to 38% too small, and those of square-planar gold(III) up to 1.9 mm/s off, most of all where the measured one is near zero.", "The remaining notes are on the crystal's structure and ground state.", "Started from a learned potential's guess instead, DFT relaxes the crystal into another form, with space group C2/c and 25.87 Å³ per atom, which is 12 meV per atom lower, and which the energy above the hull doesn't count."]}, "run_times": {"this_property": ["r²SCAN+rVV10 single point with electric field gradients (22 atoms, 60 k-points): 78 s on 4 vCPUs (Intel Xeon).", "r²SCAN+rVV10 single point (22 atoms, 60 k-points): 28 s on 16 vCPUs (Intel Xeon).", "Together these used 13 vCPU-minutes."]}}